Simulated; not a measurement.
{"formula": "BaGeO3", "space_group": "P2_12_12_1", "property": "point defect", "of": {"defect": "C on O's site", "site": ["O", "4a", 0.2099, 0.2865, 0.9492]}, "method": {"name": "r²SCAN supercell at one k-point, searched from several starting structures in PBEsol, corrected for its size, and set against HSE06's band edges", "program": "VASP 6.6.1, with our DFT code for the band edges and the permittivity, and pydefect 0.10.1 for the correction", "known_error": "Twenty-four acceptors' levels were 0.26 eV from measured ones on average, and mostly too deep; formation energies were 0.5 eV off for Schottky and Frenkel pairs, nearly all in halides, and a like calculation of neutral oxygen vacancies was 0.8 eV off."}, "notes": ["Only the nearest neighbours are listed, so longer bonds may be left out.", "The remaining notes are on the crystal's structure and ground state.", "A real form can lie above another if it is made at high pressure or temperature. DFT can also misrank two forms, as r²SCAN puts rutile above anatase, and hcp Co above bcc.", "The gap in r²SCAN is typically 20 to 30% too narrow, by our tests."], "caution": "Some of these results are doubtful; see the notes after them.", "structure": {"cell": {"a": 4.625, "b": 5.735, "c": 12.875}, "sites": [["Ba", "4a", 0.2237, 0.1828, 0.3606], ["Ge", "4a", 0.1742, 0.8074, 0.5762], ["O", "4a", 0.2099, 0.2865, 0.9492], ["O", "4a", 0.2368, 0.1026, 0.5884], ["O", "4a", 0.2443, 0.6156, 0.6757]], "relaxed_in": "r²SCAN", "starting_structure": "a calculated one from the Materials Project"}, "values": {"stable_charges": null, "transition_levels": null, "formation_energy_with_fermi_level_at_valence_band_top_eV": null, "formation_energy_with_fermi_level_in_mid_gap_eV": null}, "ground_state": {"method": "r²SCAN", "program": "our DFT code", "energy_above_hull_meV_per_atom": 15, "magnetic_order": "none"}, "notes_on_the_results": {"notes": ["Charges from +4 to −2 were calculated, in a supercell of 80 atoms whose images lie 10.9 Å apart. There, at one mean-value k-point, away from Γ, VASP relaxed 20 defect structures with PBEsol, and then, with r²SCAN, the best at each charge that the defect held. A relaxation stops, often at its first step in the second functional, once it is predicted to gain under 4 meV more in the first or 8 meV in the second, and that gain is counted. One that runs out of steps may have up to 50 meV left. The size correction (after Kumagai and Oba) uses a static permittivity of 10.2 to 11.7 by axis. Of three sites it is on the one that is lowest at a charge of −2, by 2.41 and 2.68 eV in PBEsol. Its other charges were started only there, and on another site its levels may differ.", "The band edges are HSE06's, by our DFT code, 5.5 eV apart. Aligned by the mean electrostatic potential, HSE06's valence-band top lies 0.80 eV below r²SCAN's, and its conduction-band bottom 0.34 eV above r²SCAN's, whose gap is 4.35 eV with the supercell's settings. Unless it is said below, a deep level stays put while those edges move, so its depth changes by that edge's shift.", "The defect's levels aren't settled, since at a charge of +4 the whole cell rearranged. Started from the same rearrangement, the perfect supercell gains nothing that matters in PBEsol, so the rearrangement is the defect's own, and reaches too far for this cell.", "The study goes on without counting those runs of the defect, so none of the numbers below is settled. That leaves no calculated state at a charge of +4, though one there may be stable. It may lie far lower, so any formation energy below may be far too high, and any charge beyond those that were calculated is a guess. As the Fermi level rises through the gap, the defect's charge goes from +3 to +2, then +1, then 0, then −1, then −2. (+3/+2) lies 0.91 eV above the valence-band top and 4.57 eV below the conduction-band bottom. (+2/+1) lies 1.87 eV above the valence-band top and 3.62 eV below the conduction-band bottom. (+1/0) lies 2.75 eV above the valence-band top and 2.74 eV below the conduction-band bottom. (0/−1) lies 2.92 eV above the valence-band top and 2.57 eV below the conduction-band bottom. (−1/−2) lies 3.86 eV above the valence-band top and 1.63 eV below the conduction-band bottom.", "At a charge of −2, it has 3 Ge at 1.88 to 2.02 Å, where O had 2 Ge at 1.81 Å, and lies 0.3 Å off the site, and one O atom has moved 0.8 Å off its site. At a charge of −1, with one unpaired electron and 68% of the atoms' spin on one C, it has 3 Ge at 1.93 to 2.16 Å, where O had 2 Ge at 1.81 Å, and lies 0.3 Å off the site. At a charge of 0, it has 1 O at 1.55 Å and 2 Ge at 1.92 to 1.94 Å, where O had 2 Ge at 1.81 Å, and lies 0.4 Å off the site, and one O atom has moved 1.3 Å towards the defect's site. At a charge of +1, with one unpaired electron and 51% of the atoms' spin on one O, one Ge and one C, it has 2 O at 1.31 to 1.35 Å, where O had 2 Ge at 1.81 Å (of which 2 Ge are now 2.07 to 2.22 Å away), and lies 0.7 Å off the site, and one O atom has moved 1.8 Å towards the defect's site. At a charge of +2, it has 2 O at 1.43 to 1.49 Å, where O had 2 Ge at 1.81 Å (of which 2 Ge are now 2.02 to 2.05 Å away), and lies 0.6 Å off the site, and 2 O atoms have moved 1.3 Å towards the defect's site.", "Formation energy, not settled: 4.49 eV with the Fermi level in mid-gap (−1.04 eV at the valence-band top and 0.30 eV at the conduction-band bottom), under the conditions of growth that favour the defect most, with chemical potentials, counted from the elements at 0 K, of 0.00 eV for C and −2.92 eV for O, in equilibrium with elemental C, elemental Ge and solid Ba₂GeO₄ from the Materials Project. Where the energy is below zero, the defect would form until it had moved the Fermi level.", "At a charge of 0 the defect can capture a hole from the valence-band top, which frees 2.75 eV. Its luminescence isn't settled, since its levels aren't, so these numbers are only for information. The atoms then rearrange, by 15.8 amu^½ Å in mass-weighted distance, and give 0.90 eV to phonons, so the emission peaks at 1.85 eV. Of that relaxation, 0.40 eV is the correction for the cell's size, mostly for the ions' polarisation beyond it. The motion and its forces are only those within the cell. An atom moves by 1.5 Å or more, so that distance is too long if a like site lies nearer. By the forces that set off that motion, the phonons' mean energy is 85 meV, and so the Huang–Rhys factor is 11. That makes the band 0.65 eV wide at half its height in the cold, and 0.68 eV at 300 K. The two states' parabolas cross 0.95 eV up, which is the classical barrier to capture without light. Any error in HSE06's gap passes into these energies.", "At a charge of +4 at least one starting structure didn't settle, or rearranged the whole cell, and is left out.", "These further numbers aren't settled. A state at a charge of +4 isn't counted, since the whole cell rearranged. If it is counted, then by r²SCAN's own states, at +4, +3, +2, +1, 0, −1 and −2, (+4/+1) lies 2.58 eV above the valence-band top.", "The remaining notes are on the crystal's structure and ground state.", "The crystal lies 15 meV per atom above another structure of this formula, one from OQMD in space group C2/c."]}, "run_times": {"this_property": ["Our DFT code, r²SCAN single point (20 atoms, 24 k-points): 19 s on 4 vCPUs (Intel Xeon 6975P-C).", "Our DFT code, HSE06 single point with band energies (20 atoms, 18 k-points, bands at 2 k-points): 2.7 min on 16 vCPUs (Intel Xeon).", "Our DFT code, r²SCAN single point with band energies (20 atoms, 64 k-points, bands at 4 k-points): 25 s on 4 vCPUs (Intel Xeon 6975P-C).", "Our DFT code, r²SCAN DFPT Γ-point phonons, permittivity and Born charges with their ground state (20 atoms, 24 k-points, further k-points of its own for the field's response): 7.3 min on 4 vCPUs (Intel Xeon Platinum 8259CL).", "pydefect, finite-size charge corrections, 27 runs: 2 to 3 s each on 4 vCPUs (AMD EPYC), summing to 72 s.", "Its runs, timed or not, include those on the perfect crystal, and any on an element, but not those behind its hull of competing phases."]}}